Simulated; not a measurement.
{"formula": "TiMnPt14", "space_group": "P4/mmm", "property": "altermagnetism and spin splitting", "method": {"name": "r²SCAN", "program": "dft", "known_error": "Its classing of a given order agreed with a second analysis for all 137 antiferromagnets in our tests, so it is as sure as the calculated order and structure."}, "notes": ["In the calculated order, spins are opposed in all of the Mn–Mn pairs at 5.54 Å and in none at 7.83 Å. The real crystal's pattern can be another.", "The values leave out spin–orbit coupling.", "The remaining notes are on the crystal's structure and ground state.", "r²SCAN can give a metal moments that are too large, or that the real one lacks, and can choose the wrong order."], "structure": {"cell": {"a": 5.535, "c": 7.908}, "sites": [["Ti", "1a", 0, 0, 0], ["Mn", "1c", 0.5, 0.5, 0], ["Pt", "1b", 0, 0, 0.5], ["Pt", "1d", 0.5, 0.5, 0.5], ["Pt", "2e", 0, 0.5, 0.5], ["Pt", "2f", 0, 0.5, 0], ["Pt", "8r", 0.2489, 0.2489, 0.2429]], "relaxed_in": "r²SCAN", "starting_structure": "a calculated one from the Alexandria database"}, "values": {"is_altermagnet": false, "largest_spin_moment_within_a_sphere_μB": 4.03}, "ground_state": {"method": "r²SCAN", "program": "dft", "energy_above_hull_meV_per_atom": 33, "magnetic_order": "antiferromagnetic"}, "notes_on_the_results": {"notes": ["It isn't an altermagnet, since a translation takes one spin's atoms to the other's, which makes the two spins' bands the same at every k-point. None of the orders that were searched is one."]}}